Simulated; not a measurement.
{"formula": "La3Ru2In3", "space_group": "C2/m", "property": "plasma frequency and Fermi velocity", "method": {"name": "r²SCAN", "program": "The DFT code and BoltzTraP2 26.3.1", "known_error": "In our tests on 28 metals, its plasma frequencies missed the measured ones by 13% in the median and were mostly too high, most of all in the magnets Fe and FeSn, at 1.7 and 2.6 times the measured."}, "notes": ["BoltzTraP2 interpolated the bands from 767 irreducible k-points. The sums over the Fermi surface are at 300 K, without spin–orbit coupling. The plasma frequency is Drude's, unscreened. All electrons are taken to have one mean free path λ, which isn't calculated. Correlations that make electrons heavier are left out."], "values": {"plasma_frequency_eV": 2.87, "rms_fermi_velocity_1e5_m_per_s": 4.11, "resistivity_times_mean_free_path_1e-16_ohm_m2": 25.9, "lowest_plasma_frequency_eV": 2.25, "highest_plasma_frequency_eV": 3.15, "resistivity_times_mean_free_path_along_best_axis_1e-16_ohm_m2": 21.6, "resistivity_times_mean_free_path_along_worst_axis_1e-16_ohm_m2": 43.0}, "structure": {"cell": {"a": 16.627, "b": 4.94, "c": 5.072, "beta": 97.3}, "sites": [["La", "2a", 0, 0, 0], ["La", "4i", 0.1682, 0, 0.5644], ["Ru", "4i", 0.2074, 0, 0.0909], ["In", "2d", 0, 0.5, 0.5], ["In", "4i", 0.3641, 0, 0.9547]], "relaxed_in": "r²SCAN", "starting_structure": "a calculated one, made by putting other elements into a structure from the Materials Project or the Crystallography Open Database and relaxing it with the learned potential PET-OMat"}, "ground_state": {"method": "r²SCAN", "program": "dft", "energy_above_hull_meV_per_atom": 0, "magnetic_order": "none"}, "notes_on_the_results": {"notes": ["The plasma frequency is 3.15 eV at 3° from the normal to the ab plane, 3.13 along b and 2.25 at 3° from a, with a root mean square of 2.87. On their own k-mesh, these sums have 0.48 states per eV and atom at the Fermi level.", "The resistivity times λ is 21.6 × 10⁻¹⁶ Ω m² along b, 21.7 normal to the ab plane and 43.0 along a, with a harmonic mean of 25.9."]}, "run_times": {"this_property": ["r²SCAN single point with band energies, 5 runs (8 atoms, 240 k-points): from 10 s (bands at 112 k-points) to 28 s (bands at 767 k-points) on 16 vCPUs (AMD EPYC), summing to 95 s.", "BoltzTraP2, band interpolation and Boltzmann transport, 3 runs (8 atoms, 5 bands): from 3 s (112 irreducible k-points) to 4 s (767 irreducible k-points) on 4 vCPUs (AMD EPYC), summing to 10 s.", "Together these used 26 vCPU-minutes."]}}